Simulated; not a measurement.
{"formula": "LiCaGdSe3", "space_group": "C2/m", "property": "orbital make-up of the electronic states", "method": {"name": "r²SCAN, with Löwdin's projections of the states", "program": "our DFT code", "known_error": "In our tests on 61 crystals, our DFT code and VASP agreed within 0.05 eV on a centre and 1 point on a share nine times in ten, but another choice of orbitals often changes a share by 10 to 60% of itself, and typically moves a centre by 0.1 eV, or by 0.3 for an early metal's d and 0.7 for a metal's p."}, "notes": ["Our DFT code projects the states on free atoms' orbitals, made orthogonal by Löwdin's method, and our own script averages over energy, so counts and shares are approximate.", "A shell's centre is the mean energy of the middle 80% of its filled states, over all its element's atoms, and its marks are the means around their 10% and 90% points. Its count includes its share of the bonds, so a formally empty shell has one too.", "r²SCAN puts Gd's filled 4f states about 3 eV too high, and its empty ones too low.", "Energies are from the valence-band top, and states are counted down to −12 eV, or −17 for Gd 5d and Se 4p. A shell may have gaps between its marks, so its centre is a mean and needn't be a level. Weight in a distant band can pull a mark far out, and the centre too.", "The shares of the highest filled and the lowest empty state are means over any states that are degenerate with them. Those within 0.3 eV can differ, since a flatter band nearby can outweigh that state.", "The rest of the states lies in shells that aren't named, such as most elements' outer s, or in no orbital, as between the atoms. Most metals' empty p shells aren't projected on, so their neighbours' counts and shares take in part of that weight.", "The empty d shell of Ca is projected on for the shares, and not for the counts.", "The d shells of Ca and Gd are wide enough to take in part of the neighbours' states, so their weight in the filled states can be too high.", "These states are calculated without spin–orbit coupling, which would split Gd 4f and Se 4p.", "The remaining notes are on the crystal's structure and ground state.", "The gap in r²SCAN is typically 20 to 30% too narrow, by our tests.", "r²SCAN can choose the wrong magnetic order, or give one to a crystal that really has none."], "structure": {"cell": {"a": 17.705, "b": 4.05, "c": 8.465, "beta": 104.19}, "sites": [["Li", "4i", 0.0013, 0, 0.7002], ["Ca", "4i", 0.37, 0, 0.9356], ["Gd", "4i", 0.3338, 0, 0.4061], ["Se", "2a", 0, 0, 0], ["Se", "2d", 0, 0.5, 0.5], ["Se", "4i", 0.1662, 0, 0.3488], ["Se", "4i", 0.177, 0, 0.8335]], "relaxed_in": "r²SCAN", "starting_structure": "a calculated one from the Open Quantum Materials Database"}, "values": {"filled_shells": {"Gd 5d": {"electrons_per_atom": 1.9, "centre_eV": null, "lower_mark_eV": null, "upper_mark_eV": -1.1}, "Gd 4f": {"electrons_per_atom": 7.1, "centre_eV": -4.58, "lower_mark_eV": -4.6, "upper_mark_eV": -4.5}, "Se 4p": {"electrons_per_atom": 5.0, "centre_eV": -1.83, "lower_mark_eV": -3.2, "upper_mark_eV": -0.5}}, "shares_within_0.3_eV_of_the_valence_band_top_percent": {"Se 4p": 88, "Ca 3d": 5, "Gd 5d": 3, "Gd 4f": 2, "the rest": 2}, "shares_within_0.3_eV_of_the_conduction_band_bottom_percent": {"Gd 5d": 62, "Ca 3d": 21, "Se 4p": 7, "Gd 4f": 2, "the rest": 6}, "shares_of_the_highest_filled_state_percent": {"Se 4p": 87, "Ca 3d": 5, "Gd 4f": 4, "Gd 5d": 2, "the rest": 1}, "shares_of_the_lowest_empty_state_percent": {"Gd 5d": 63, "Ca 3d": 26, "Se 4p": 4, "Gd 4f": 1, "the rest": 7}}, "ground_state": {"method": "r²SCAN", "program": "our DFT code", "energy_above_hull_meV_per_atom": 49, "magnetic_order": "antiferromagnetic"}, "notes_on_the_results": {"notes": ["Part of Gd 5d lies far down, among the s bands, which pull its lower mark down to −11.4 eV, and can pull its centre too, which comes out at −3.17 eV, so neither is given as a value."]}, "run_times": {"this_property": ["Our DFT code, r²SCAN single point with density of states, 2 runs (12 atoms, 147 k-points, 1,372-point k-mesh for the density of states, spin-polarised): 5.8 to 6.6 min each on 16 vCPUs (Intel Xeon).", "Of these, the runs added for the analysis of the shells (methods run: r²SCAN) used 93 vCPU-minutes.", "Of these, the runs added for the analysis of the band edges (methods run: r²SCAN) used 1.8 vCPU-hours.", "A calculation may also rest on runs that weren't added for it."]}}